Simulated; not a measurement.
{"formula": "Sr5Sn2Bi", "space_group": "I4/mcm", "property": "orbital make-up of the electronic states", "method": {"name": "r²SCAN, with Löwdin's projections of the states", "program": "our DFT code", "known_error": "In our tests on 61 crystals, our DFT code and VASP agreed within 0.05 eV on a centre and 1 point on a share nine times in ten, but another choice of orbitals often changes a share by 10 to 60% of itself, and typically moves a centre by 0.1 eV, or by 0.3 for an early metal's d and 0.7 for a metal's p."}, "notes": ["Our DFT code projects the states on free atoms' orbitals, made orthogonal by Löwdin's method, and our own script averages over energy, so counts and shares are approximate.", "A shell's centre is the mean energy of the middle 80% of its filled states, over all its element's atoms, and its marks are the means around their 10% and 90% points. Its count includes its share of the bonds, so a formally empty shell has one too.", "Energies are from the valence-band top, and states are counted down to −17 eV. A shell may have gaps between its marks, so its centre is a mean and needn't be a level. Weight in a distant band can pull a mark far out, and the centre too.", "The shares of the highest filled and the lowest empty state are means over any states that are degenerate with them. Those within 0.3 eV can differ, since a flatter band nearby can outweigh that state.", "The rest of the states lies in shells that aren't named, such as most elements' outer s, or in no orbital, as between the atoms. Most metals' empty p shells aren't projected on, so their neighbours' counts and shares take in part of that weight.", "The empty d shell of Sr is projected on for the shares, and not for the counts.", "The d shell of Sr is wide enough to take in part of the neighbours' states, so its weight in the filled states can be too high.", "These states are calculated without spin–orbit coupling, which would split Bi 6p and Sn 5p.", "The remaining notes are on the crystal's structure and ground state.", "Without spin–orbit coupling, the gap in r²SCAN of a compound of Pb, Bi or Po can be far wider than the real one, as it is in PbTe and Bi₂Te₃.", "r²SCAN can choose the wrong magnetic order, or give one to a crystal that really has none."], "caution": "The crystal's structure or ground state is in some doubt; see the notes after the results.", "structure": {"cell": {"a": 8.676, "c": 16.046}, "sites": [["Sr", "4c", 0, 0, 0], ["Sr", "16l", 0.1691, 0.6691, 0.1435], ["Sn", "8h", 0.3776, 0.8776, 0], ["Bi", "4a", 0, 0, 0.25]], "relaxed_in": "r²SCAN", "starting_structure": "a calculated one from the Alexandria database"}, "values": {"filled_shells": {"Sn 5s": {"electrons_per_atom": 1.7, "centre_eV": -6.94, "lower_mark_eV": -8.0, "upper_mark_eV": -5.0}, "Sn 5p": {"electrons_per_atom": 4.1, "centre_eV": -1.46, "lower_mark_eV": -3.1, "upper_mark_eV": -0.6}, "Bi 6s": {"electrons_per_atom": 1.9, "centre_eV": -10.52, "lower_mark_eV": -10.6, "upper_mark_eV": -10.2}, "Bi 6p": {"electrons_per_atom": 4.9, "centre_eV": -2.02, "lower_mark_eV": -2.8, "upper_mark_eV": -1.1}}, "shares_within_0.3_eV_of_the_valence_band_top_percent": {"Sr 4d": 60, "Bi 6p": 10, "Sn 5p": 8, "Sn 5s": 2, "the rest": 20}, "shares_within_0.3_eV_of_the_conduction_band_bottom_percent": {"Sr 4d": 64, "Sn 5p": 8, "Sn 5s": 2, "Bi 6p": 2, "Bi 6s": 1, "the rest": 24}, "shares_of_the_highest_filled_state_percent": {"Sr 4d": 64, "Bi 6p": 12, "Sn 5p": 6, "Sn 5s": 2, "the rest": 17}, "shares_of_the_lowest_empty_state_percent": {"Sr 4d": 77, "Sn 5p": 3, "Sn 5s": 1, "the rest": 18}}, "ground_state": {"method": "r²SCAN", "program": "our DFT code", "energy_above_hull_meV_per_atom": 0, "magnetic_order": "antiferromagnetic"}, "notes_on_the_results": {"notes": ["The remaining notes are on the crystal's structure and ground state.", "Each spin is spread over several atoms or lies between them. The spin density's absolute value adds up to 0.90 μB per formula unit, and the moments within atomic spheres, without their signs, to 0.21. The state that counts as parallel spins has a net moment of 0.96 μB per formula unit.", "The ground state's band edges weren't searched for again with spin–orbit coupling, so its gap with that may be too wide."]}, "run_times": {"this_property": ["Our DFT code, r²SCAN single point with density of states, 2 runs (32 atoms, 48 k-points, 196-point k-mesh for the density of states, spin-polarised): 3.8 to 3.9 min each on 16 vCPUs (Intel Xeon).", "Of these, the runs added for the analysis of the shells (methods run: r²SCAN) used 62 vCPU-minutes.", "A calculation may also rest on runs that weren't added for it."]}}